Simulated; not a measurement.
{"material": "amorphous La₄₀Nb₃₇Ba₂₃ oxide", "family": "optical oxide films and glasses", "design": {"base": "Ba", "second": "Nb", "second_percent": 37, "third": "La", "third_percent": 40, "fourth": null, "fourth_percent": 0}, "nominal_atomic_percent": {"Ba": 8.35, "La": 14.52, "Nb": 13.43, "O": 63.7}, "method": "One cell of this glass, which learned potentials quenched from the melt and DFT then relaxed. One cell's values scatter about the glass's. Springs kept the hot anions from pairing. So fast a quench leaves more disorder than a real glass has, and the composition may really crystallise or unmix. VASP then calculated the cells in r²SCAN+rVV10 at one k-point, without spin. A cell counts as relaxed if no force is over 0.15 eV/Å. A learned potential proposes how the ions follow a strain or a field, and directions in which it slides are pinned. That can leave one cell's modulus a fifth too high. The moduli are Voigt's averages, an upper bound. Neighbours are counted within 1.32 times the cation's usual distance to its three nearest anions, and their means are over the cations. The mean bond length averages each kind of bond's median. The formation energy is from the elements' crystals and molecules, whose runs had their own cutoff and k-meshes, with no correction. The electrons' responses are plain r²SCAN's. The spectrum is of independent electrons on a finer mesh, with the empty bands raised by HSE06's shift. Tauc's line is fitted where α is 30,000 to 200,000 per cm, and no gap is given where it ends well below the cells' lowest transitions. The index is at 633 nm, from ε∞ in a finite field, with that spectrum's dispersion.", "check_against_measurements": {"summary": "Against measurements on dense films and bulk glasses of oxides and oxynitrides, this method's mean error, and its root-mean-square error in a change, were: density 1% low and 5% (45 cases); Young's modulus 18% low and 21% (29 cases); index 1% high and 3% (34 cases); dielectric constant κ 3% low and 37% (76 cases); Tauc gap 13% low and 23% (31 cases, and 1 with no value). Over amorphous materials of all sorts, they were 1% high and 2% for 50 bond lengths, and 1% high and 13% for 53 coordination numbers. No formation energy or thermal conductivity was compared.", "properties": {"density": {"bar": "met", "least_change_taken_as_resolved": "12%"}, "Young's modulus": {"bar": "missed, with an error in a change of 21% (23% among films), against a bar of 11% and 64% for predicting no change", "least_change_taken_as_resolved": "26%"}, "refractive index": {"bar": "missed, with an error in a change of 4.1% among films, against a bar of 3.5% and 19% for predicting no change", "least_change_taken_as_resolved": "7%"}, "dielectric constant κ": {"bar": "missed, with an error in a change of 37% (45% among films), against a bar of 15% and 90% for predicting no change", "least_change_taken_as_resolved": "57%"}, "Tauc gap": {"bar": "missed, with an error in a change of 23%, against a bar of 9% and 39% for predicting no change", "least_change_taken_as_resolved": "26%"}, "mean bond length": {"bar": "missed, with an error in a change of 2.7% among films, against a bar of 2% and 22% for predicting no change", "least_change_taken_as_resolved": "4%"}, "mean coordination number": {"bar": "missed, with an error in a change of 13% (15% among films), against a bar of 10% and 69% for predicting no change", "least_change_taken_as_resolved": "17%"}}}, "known_limit": "In the comparison with measurements, five of nine films with much La or Zr had a calculated κ of 1.6 to 1.8 times the measured one, though two of LaLuO₃ had a third too little. So a rise in κ that comes from adding either may not be real.", "atoms_in_the_cell": {"Ba": 9, "La": 14, "Nb": 14, "O": 65}, "density_g_per_cm3": 5.129, "youngs_modulus_gpa": 58.569, "mean_coordination": 6.27, "mean_bond_length_angstrom": 2.379, "formation_energy_ev_per_atom": -3.323, "static_dielectric_constant": 16.993, "refractive_index": 1.95, "tauc_gap_ev": 4.914, "bulk_modulus_gpa": 51.553, "shear_modulus_gpa": 22.343, "electronic_dielectric_constant": 3.68, "hse06_gap_between_levels_at_gamma_ev": 4.912, "failures": [], "structure_from_the_learned_potential": {"cubic_cell_side_angstrom": 12.136, "positions_angstrom": {"Ba": [[5.308, 7.359, 5.279], [2.014, 5.466, 8.028], [7.26, 2.749, 4.535], [3.215, 10.101, 0.841], [10.844, 5.613, 11.591], [6.373, 3.293, 0.341], [10.223, 1.869, 2.081], [4.596, 6.661, 10.181], [9.77, 8.994, 6.161]], "La": [[1.28, 12.011, 7.427], [10.926, 5.924, 6.782], [0.441, 0.354, 10.95], [2.87, 1.642, 1.844], [0.866, 11.228, 3.425], [4.091, 11.932, 5.298], [6.591, 1.957, 8.715], [9.518, 11.398, 9.366], [1.558, 7.125, 3.191], [8.045, 8.457, 0.92], [0.181, 8.673, 9.492], [11.17, 2.601, 8.18], [1.039, 2.818, 4.866], [6.302, 11.42, 11.201]], "Nb": [[6.444, 0.169, 2.232], [1.529, 8.794, 6.226], [8.407, 8.115, 9.501], [4.709, 3.968, 6.748], [11.695, 9.56, 0.643], [7.992, 5.103, 8.526], [3.008, 2.69, 10.12], [3.312, 9.994, 9.423], [5.969, 10.131, 7.741], [9.281, 2.308, 10.901], [9.955, 5.752, 3.225], [4.98, 7.109, 1.498], [4.05, 4.276, 3.706], [10.198, 0.163, 5.566]], "O": [[9.343, 6.552, 1.666], [7.102, 10.767, 1.381], [1.939, 10.552, 5.498], [2.36, 3.684, 3.019], [2.681, 4.461, 10.405], [9.196, 11.504, 6.891], [9.44, 4.239, 7.593], [3.739, 3.309, 8.207], [2.305, 1.177, 5.701], [9.265, 1.217, 4.443], [9.56, 6.672, 4.8], [7.477, 9.05, 7.736], [5.08, 0.535, 0.996], [6.611, 11.67, 8.683], [4.086, 11.062, 10.727], [2.74, 8.565, 10.482], [5.551, 4.617, 4.955], [12.086, 7.958, 11.926], [1.592, 10.836, 9.482], [7.017, 6.646, 9.357], [3.108, 11.781, 3.025], [9.068, 3.384, 0.265], [11.936, 6.497, 8.834], [0.643, 1.375, 2.945], [11.804, 5.567, 3.065], [9.062, 7.349, 11.047], [4.014, 6.041, 3.188], [11.327, 10.381, 11.017], [10.018, 9.629, 1.363], [6.397, 7.503, 2.66], [11.653, 1.209, 6.143], [0.611, 9.069, 2.342], [1.597, 1.839, 9.122], [3.159, 3.989, 5.487], [7.485, 1.266, 10.985], [5.016, 8.979, 8.9], [6.644, 4.245, 7.58], [7.809, 9.663, 10.545], [10.216, 0.843, 11.588], [9.33, 4.035, 3.392], [7.591, 1.565, 2.056], [0.258, 7.552, 5.54], [7.937, 3.977, 10.004], [11.469, 0.283, 8.855], [9.039, 1.679, 8.943], [2.283, 8.314, 7.86], [3.841, 11.038, 7.764], [2.803, 8.039, 4.936], [0.19, 4.093, 6.707], [5.608, 10.047, 5.939], [2.307, 1.822, 11.728], [5.557, 8.362, 0.204], [10.884, 3.245, 10.346], [6.046, 0.205, 4.021], [4.517, 5.773, 7.289], [5.176, 5.589, 0.477], [9.062, 6.74, 8.041], [0.081, 9.758, 7.197], [5.548, 2.16, 6.498], [10.841, 10.899, 4.572], [3.21, 7.793, 1.607], [9.937, 9.079, 8.856], [4.938, 2.972, 2.714], [0.758, 11.198, 0.85], [4.842, 2.229, 10.376]]}}, "structure_relaxed_by_dft": {"cubic_cell_side_angstrom": 12.136, "positions_angstrom": {"Ba": [[5.314, 7.372, 5.28], [2.009, 5.394, 8.1], [7.294, 2.805, 4.512], [3.208, 10.082, 0.86], [10.8, 5.635, 11.772], [6.34, 3.273, 0.303], [10.214, 1.847, 2.078], [4.607, 6.662, 10.207], [9.764, 8.998, 6.207]], "La": [[1.239, 11.947, 7.398], [10.918, 5.927, 6.794], [0.475, 0.323, 10.945], [2.825, 1.669, 1.863], [0.859, 11.235, 3.436], [4.093, 11.875, 5.275], [6.618, 1.974, 8.671], [9.492, 11.442, 9.414], [1.57, 7.101, 3.149], [7.985, 8.522, 0.904], [0.16, 8.66, 9.512], [11.177, 2.596, 8.196], [1.049, 2.792, 4.904], [6.22, 11.496, 11.169]], "Nb": [[6.448, 0.211, 2.213], [1.558, 8.727, 6.218], [8.392, 8.141, 9.524], [4.745, 3.974, 6.746], [11.701, 9.561, 0.66], [8.004, 5.117, 8.535], [3.083, 2.587, 10.095], [3.285, 9.956, 9.418], [5.952, 10.136, 7.755], [9.291, 2.374, 10.898], [9.928, 5.788, 3.181], [4.972, 7.111, 1.505], [4.025, 4.287, 3.719], [10.161, 0.157, 5.563]], "O": [[9.076, 6.505, 1.704], [7.124, 10.832, 1.327], [1.938, 10.499, 5.48], [2.305, 3.774, 3.041], [2.841, 4.362, 10.434], [9.19, 11.509, 6.917], [9.443, 4.233, 7.604], [3.849, 3.22, 8.218], [2.301, 1.123, 5.688], [9.199, 1.149, 4.402], [9.627, 6.708, 4.777], [7.448, 9.033, 7.753], [5.072, 0.572, 0.993], [6.606, 11.694, 8.665], [4.007, 11.042, 10.74], [2.693, 8.54, 10.482], [5.546, 4.641, 4.95], [12.102, 7.959, 11.943], [1.554, 10.797, 9.454], [7.033, 6.64, 9.413], [3.1, 11.8, 3.028], [9.052, 3.414, 0.287], [11.967, 6.519, 8.776], [0.631, 1.388, 2.945], [11.728, 5.754, 2.693], [9.078, 7.39, 11.073], [4.035, 6.054, 3.184], [11.305, 10.381, 11.047], [10.036, 9.576, 1.413], [6.347, 7.613, 2.679], [11.624, 1.212, 6.138], [0.663, 9.086, 2.345], [1.629, 1.821, 9.094], [3.17, 3.953, 5.504], [7.565, 1.232, 10.992], [5.03, 8.999, 8.967], [6.67, 4.32, 7.533], [7.765, 9.681, 10.547], [10.308, 0.939, 11.568], [9.472, 4.026, 3.456], [7.571, 1.636, 2.053], [0.334, 7.44, 5.522], [7.878, 3.935, 9.995], [11.472, 0.273, 8.846], [9.065, 1.697, 8.936], [2.344, 8.304, 7.857], [3.821, 11.014, 7.762], [2.843, 8.035, 4.913], [0.187, 4.096, 6.699], [5.606, 10.034, 5.946], [2.345, 1.773, 11.728], [5.53, 8.375, 0.2], [10.841, 3.379, 10.328], [6.033, 0.197, 3.997], [4.487, 5.753, 7.333], [5.236, 5.59, 0.495], [9.063, 6.755, 8.054], [0.085, 9.682, 7.168], [5.64, 2.193, 6.476], [10.846, 10.891, 4.602], [3.179, 7.746, 1.547], [9.922, 9.105, 8.877], [4.889, 2.964, 2.732], [0.751, 11.211, 0.865], [4.896, 2.012, 10.357]]}}, "run_times": ["melt and quench on the learned potential PET-MAD-S 1.6 (with VASP's single points, to correct its pressure), 6 runs (99 to 102 atoms): 6,072 to 9,481 s each on 4 vCPUs (AMD EPYC).", "r²SCAN+rVV10 relaxation in VASP, 6 runs (99 to 102 atoms): 956 to 2,720 s each on 16 vCPUs (AMD EPYC).", "r²SCAN response to a field in VASP, 4 runs (99 to 102 atoms): 2,180 to 6,677 s each on 16 vCPUs (AMD EPYC, Intel Xeon).", "r²SCAN+rVV10 force constants in VASP, 4 runs (99 to 102 atoms): 1,048 to 2,239 s each on 16 vCPUs (AMD EPYC, Intel Xeon).", "r²SCAN+rVV10 elastic constants in VASP, 6 runs (99 to 102 atoms): 1,649 to 4,752 s each on 16 vCPUs (AMD EPYC, Intel Xeon).", "HSE06 levels in VASP, 4 runs (99 to 102 atoms): 283 to 1,268 s each on 16 vCPUs (AMD EPYC, Intel Xeon).", "r²SCAN optical spectrum in VASP, 4 runs (99 to 102 atoms): 913 to 3,313 s each on 16 vCPUs (AMD EPYC, Intel Xeon)."]}